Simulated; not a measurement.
{"formula": "BaAs3", "space_group": "P2_1/c", "property": "orbital make-up of the electronic states", "method": {"name": "r²SCAN+rVV10, with Löwdin's projections of the states", "program": "our DFT code", "known_error": "In our tests on 61 crystals, our DFT code and VASP agreed within 0.05 eV on a centre and 1 point on a share nine times in ten, but another choice of orbitals often changes a share by 10 to 60% of itself, and typically moves a centre by 0.1 eV, or by 0.3 for an early metal's d and 0.7 for a metal's p."}, "notes": ["Our DFT code projects the states on free atoms' orbitals, made orthogonal by Löwdin's method, and our own script averages over energy, so counts and shares are approximate.", "A shell's centre is the mean energy of the middle 80% of its filled states, over all its element's atoms, and its marks are the means around their 10% and 90% points. Its count includes its share of the bonds, so a formally empty shell has one too.", "Energies are from the valence-band top, and states are counted down to −17 eV. A shell may have gaps between its marks, so its centre is a mean and needn't be a level. Weight in a distant band can pull a mark far out, and the centre too.", "The shares of the highest filled and the lowest empty state are means over any states that are degenerate with them. Those within 0.3 eV can differ, since a flatter band nearby can outweigh that state.", "The rest of the states lies in shells that aren't named, such as most elements' outer s, or in no orbital, as between the atoms. Most metals' empty p shells aren't projected on, so their neighbours' counts and shares take in part of that weight.", "The empty d shell of Ba is projected on for the shares, and not for the counts.", "The d shell of Ba is wide enough to take in part of the neighbours' states, so its weight in the filled states can be too high.", "These states are calculated without spin–orbit coupling, which would split Ba 5p.", "The remaining notes are on the crystal's structure and ground state.", "The gap in r²SCAN+rVV10 is typically 20 to 30% too narrow, by our tests."], "values": {"filled_shells": {"Ba 5p": {"electrons_per_atom": 6.0, "centre_eV": -13.49, "lower_mark_eV": -13.9, "upper_mark_eV": -12.8}, "As 4s": {"electrons_per_atom": 1.7, "centre_eV": -10.49, "lower_mark_eV": -13.8, "upper_mark_eV": -5.4}, "As 4p": {"electrons_per_atom": 3.7, "centre_eV": -2.78, "lower_mark_eV": -7.8, "upper_mark_eV": -0.6}}, "shares_within_0.3_eV_of_the_valence_band_top_percent": {"As 4p": 82, "Ba 5d": 12, "As 4s": 3, "the rest": 4}, "shares_within_0.3_eV_of_the_conduction_band_bottom_percent": {"As 4p": 44, "Ba 5d": 39, "As 4s": 11, "the rest": 7}, "shares_of_the_highest_filled_state_percent": {"As 4p": 86, "Ba 5d": 8, "As 4s": 2, "the rest": 4}, "shares_of_the_lowest_empty_state_percent": {"As 4p": 41, "Ba 5d": 39, "As 4s": 12, "the rest": 7}}, "structure": {"cell": {"a": 6.703, "b": 7.969, "c": 8.816, "beta": 104.5}, "sites": [["Ba", "4e", 0.1898, 0.0979, 0.3006], ["As", "4e", 0.1668, 0.7302, 0.5351], ["As", "4e", 0.3059, 0.5244, 0.1872], ["As", "4e", 0.465, 0.6418, 0.4449]], "relaxed_in": "r²SCAN+rVV10", "starting_structure": "a guess, made by putting other elements into another crystal's structure, and relaxing or resizing it with learned potentials"}, "ground_state": {"method": "r²SCAN+rVV10", "program": "our DFT code", "energy_above_hull_meV_per_atom": 27, "magnetic_order": "none"}, "notes_on_the_results": {"notes": ["The highest energy at which Ba 5p holds most of the states is −12.96 eV, and the next band begins 0.20 eV above that.", "The remaining notes are on the crystal's structure and ground state.", "The crystal lies 27 meV per atom above another structure of this formula, one from the Materials Project in space group C2/m."]}, "run_times": {"this_property": ["Our DFT code, r²SCAN+rVV10 single point with density of states, 2 runs (16 atoms, 48 k-points, 441-point k-mesh for the density of states): 53 to 58 s each on 16 vCPUs (AMD EPYC).", "Of these, the runs added for the analysis of the shells (methods run: r²SCAN+rVV10) used 15 vCPU-minutes.", "Of these, the runs added for the analysis of the band edges (methods run: r²SCAN+rVV10) used 14 vCPU-minutes.", "A calculation may also rest on runs that weren't added for it."]}}